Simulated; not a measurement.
{"formula": "C14H8N6O2", "space_group": "P2_1/c", "property": "orbital make-up of the electronic states", "method": {"name": "r²SCAN+rVV10, with Löwdin's projections of the states", "program": "our DFT code", "known_error": "In our tests on 61 crystals, our DFT code and VASP agreed within 0.05 eV on a centre and 1 point on a share nine times in ten, but another choice of orbitals often changes a share by 10 to 60% of itself, and typically moves a centre by 0.1 eV, or by 0.3 for an early metal's d and 0.7 for a metal's p."}, "notes": ["Our DFT code projects the states on free atoms' orbitals, made orthogonal by Löwdin's method, and our own script averages over energy, so counts and shares are approximate.", "A shell's centre is the mean energy of the middle 80% of its filled states, over all its element's atoms, and its marks are the means around their 10% and 90% points. Its count includes its share of the bonds, so a formally empty shell has one too.", "What a shell has below the lowest energy that is counted, as in the 2s bands of N, O and F, is left out, so its count can be short.", "Energies are from the valence-band top, and states are counted down to −12 eV. A shell may have gaps between its marks, so its centre is a mean and needn't be a level. Weight in a distant band can pull a mark far out, and the centre too.", "The shares of the highest filled and the lowest empty state are means over any states that are degenerate with them. Those within 0.3 eV can differ, since a flatter band nearby can outweigh that state.", "The rest of the states lies in shells that aren't named, such as most elements' outer s, or in no orbital, as between the atoms."], "caution": "The crystal's structure or ground state is in some doubt; see the notes after the results.", "values": {"filled_shells": {"C 2p": {"electrons_per_atom": 2.5, "centre_eV": -5.25, "lower_mark_eV": -9.5, "upper_mark_eV": -0.9}, "H 1s": {"electrons_per_atom": 0.7, "centre_eV": -6.38, "lower_mark_eV": -9.4, "upper_mark_eV": -4.1}, "O 2p": {"electrons_per_atom": 4.1, "centre_eV": -5.6, "lower_mark_eV": -9.6, "upper_mark_eV": -2.4}, "N 2p": {"electrons_per_atom": 3.2, "centre_eV": -3.92, "lower_mark_eV": -8.7, "upper_mark_eV": -0.4}}, "shares_within_0.3_eV_of_the_valence_band_top_percent": {"C 2p": 53, "N 2p": 38, "the rest": 9}, "shares_within_0.3_eV_of_the_conduction_band_bottom_percent": {"N 2p": 63, "C 2p": 34, "the rest": 3}, "shares_of_the_highest_filled_state_percent": {"C 2p": 83, "N 2p": 16, "the rest": 1}, "shares_of_the_lowest_empty_state_percent": {"N 2p": 56, "C 2p": 41, "the rest": 3}}, "structure": {"cell": {"a": 8.677, "b": 4.911, "c": 13.952, "beta": 99.92}, "sites": [["C", "4e", 0.0557, 0.0936, 0.4826], ["C", "4e", 0.0876, 0.08, 0.3872], ["C", "4e", 0.223, 0.0517, 0.0085], ["C", "4e", 0.2816, 0.6976, 0.671], ["C", "4e", 0.2967, 0.6486, 0.5763], ["C", "4e", 0.3768, 0.5748, 0.2017], ["C", "4e", 0.4455, 0.5022, 0.1246], ["H", "4e", 0.032, 0.5699, 0.8355], ["H", "4e", 0.2126, 0.5775, 0.7127], ["H", "4e", 0.391, 0.4755, 0.2715], ["H", "4e", 0.4726, 0.6544, 0.8871], ["O", "4e", 0.3974, 0.6675, 0.0474], ["N", "4e", 0.1229, 0.2195, 0.0435], ["N", "4e", 0.1831, 0.2431, 0.8565], ["N", "4e", 0.2538, 0.0546, 0.9174]], "relaxed_in": "r²SCAN+rVV10", "starting_structure": "a measured one from the Crystallography Open Database"}, "ground_state": {"method": "r²SCAN+rVV10", "program": "our DFT code", "energy_above_hull_meV_per_atom": 385, "magnetic_order": "none"}, "notes_on_the_results": {"notes": ["The remaining notes are on the crystal's structure and ground state.", "Its volume ends 7% smaller than in the measured structure from which it began. The calculation leaves out thermal and zero-point expansion.", "In our tests on crystals of molecules, so narrow a gap in r²SCAN+rVV10 was typically 25 to 40% narrower than HSE06's, which may itself be too narrow."]}, "run_times": {"this_property": ["Our DFT code, r²SCAN+rVV10 single point with density of states (60 atoms, 45 k-points, 308-point k-mesh for the density of states): 75 s on 16 vCPUs (AMD EPYC)."]}}